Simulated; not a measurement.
{"property": "core-level binding energies and their shifts (XPS)", "surface": "bare anatase TiO₂(101)", "species": "AlMe2(OiPr) (isopropoxodimethylaluminium), adsorbed whole. Its O is bonded to 1 Ti of the surface; its Al is bonded to 1 O of the surface.", "structure_from": "r²SCAN+rVV10 in our DFT code relaxed it, after a search with a learned potential. It's the lowest structure found in which the adsorbate stays whole, and its reactions, which may lead lower, weren't searched for. In that functional it lies at -2.68 eV from the clean slab and the free adsorbate.", "series": ["Core levels after adsorption of compounds of Al on bare anatase TiO₂(101), changing the ligands", "Core levels after adsorption of AlMe2(OiPr) on bare oxides, changing the oxide"], "slab": "The slab was cut from the bulk crystal, with 4 corrugated layers, of which the lowest is held. Its back is bare and relaxed. Here its cell has 97 O, 48 Ti, Al, 5 C and 13 H in all, on 1.16 nm², which makes 0.86 of the added species per nm².", "definition": "A binding energy is the energy that takes one electron out of that atom's core shell, with the other electrons relaxed and the nuclei held, as in the main line of an X-ray photoelectron spectrum (XPS). It counts from the clean face's vacuum level, with the substrate's own lines held where they are on the clean face, as spectra are aligned in practice. A measured spectrum counts from the sample's Fermi level, and so lies several eV lower, so it's the distances between the lines here, the substrate's included, that compare with one. A shift is this line less the other, so that a positive one is a higher binding energy. Its initial-state part is the change in the depth of the shell's Kohn–Sham level without a hole, and its final-state part is the rest, which is negative where the hole is better screened. Satellites, multiplets and vibrations are left out.", "method": "Plane-wave PAW DFT in VASP 6.6.1, in r²SCAN, HSE06 and PBEsol, all on that one structure, with a cutoff of 450 eV, real-space projectors, Gaussian smearing of 0.05 eV, the Γ point, and the Coulomb kernel cut off across the vacuum. The PAW files are O, Ti_sv, Al_GW, C and H. Each energy is the difference of two self-consistent total energies, with and without the hole (ΔSCF). The hole is spherical and has no spin, and the rest of the core is frozen. The runs have no spin. The electron leaves the slab. Our own classical correction turns the thin slab, with a hole in every cell, into a thick solid with one hole. It treats the hole as a charge in a layered dielectric (after Komsa and Pasquarello, Phys. Rev. Lett. 110, 095505, 2013), whose permittivity is the slab's own answer to a field in r²SCAN. With a hole the bands' fillings are held, with few or no empty bands, so VASP's warnings of too few bands and of their order are expected. The energy is minimised until a step gains under 3 meV, or for at most 16 steps (twice, if those still gain over 30), in PBEsol from the ground state's orbitals, and then in each other functional from the last one's. That aims at the state which grows out of the ground state, though where the hole pulls an empty level down, electrons can drift into it. Charges are Bader's, from critic2, and count the hole's own. They're only a rough guide to a shift, since a hole makes its atom's basin swell, and the border between two atoms of one element moves easily. So a species' gain of Bader electrons overstates what the hole draws from the slab, most of all where its atom is bonded to the surface. A bond here is a distance within about 0.4 Å of the sum of two covalent radii.", "scale": "The calculation gives only differences, so each functional is made to match one measured line of each element, which no shift depends on: Al 2p3/2 at 72.7 eV from the Fermi level in aluminium (as given by Preobrajenski et al., 2021), with HSE06 made to match r²SCAN on AlCl3 gas instead; O 1s at 539.9 eV in H2O gas (as given by Ozaki et al., 2016); C 1s at 290.84 eV in CH4 gas (as given by Wang and Chong, 2025); Ti 2p3/2 at 453.8 eV from the Fermi level in titanium (as given by the X-Ray Data Booklet), with HSE06 made to match r²SCAN on TiCl4 gas instead. ", "known_errors": "Our lab check was on OH, water and small molecules on oxides, half of them on TiO₂. r²SCAN missed 14 measured shifts between two lines of one element in one sample by 0.30 eV on average, or 11% of their mean size (HSE06 by 0.31 eV and PBEsol by 0.29 eV), and by 1.1 at most, and had the right sign in 14 of the 14 of 0.2 eV or more. It missed 4 distances between lines of unlike elements by 0.34 eV on average, or 0.16% (HSE06 by 0.26 eV and PBEsol by 0.53 eV), and by 0.5 at most. That met our own marks. It had no case like this one, with such a species on this sort of substrate, so these values' errors may be larger. A transition metal's own line in a compound is less sure: r²SCAN missed 6 measured shifts of Ti, Cr, Fe and Co between gases by 0.45 eV on average, or 18% (HSE06 by 0.30 eV). The scale of Al and Ti is set in a metallic crystal, and carries over to other materials less well. On such scales r²SCAN's binding energies of gases were off from measurements by -0.1 to +0.1 eV for Sn, -1.2 to -0.3 eV for Ti, -1.1 to -0.3 eV for Cr, +0.3 to +0.4 eV for Fe and +0.2 to +0.9 eV for Co (at most 0.3%), and no other element was tested. A distance between such a line and another element's has that error too, and shifts between like compounds should be surer. On the molecules by which we chose the PAW files, r²SCAN's shifts differed on average from those of all-electron PySCF, whose whole core relaxes, by 0.15 eV for Al (6%; 6 molecules; 0.09 eV in the final-state part alone), 0.03 eV for O (2%; 8 molecules; 0.05 eV in the final-state part alone), 0.05 eV for C (1%; 10 molecules; 0.03 eV in the final-state part alone) and 0.09 eV for Ti (3%; 3 molecules; 0.10 eV in the final-state part alone). In tests on a few insulators and semiconductors, a line moved by 0.03 eV on average and 0.16 at most with the holes twice as far apart, at the same coverage (21 holes, in PBEsol); by 0.03 eV on average and 0.10 at most with a thicker slab (9 holes, in PBEsol); by 0.01 eV on average and 0.08 at most with a finer k-mesh (15 holes, in PBEsol); by 0.03 eV on average and 0.13 at most with a cutoff of 600 eV and exact projectors (9 holes, in r²SCAN). Between our thin slabs of one compound, the distance of the substrate's own lines from each other varies by up to about 0.4 eV (0.7 in SrTiO₃). No shift of a surface species from a free molecule was checked against measurements, and such a one also has the error of the face's vacuum level. The lines are for this coverage, and include the field of the species in the other cells. In three PBEsol tests outside metals, a quarter of the coverage moved a line by 0.14 to 0.37 eV, or 14 to 27% of the species' change to the vacuum level. A line also depends on its structure: bonds 0.02 Å shorter moved one molecule's Hf 4f by 0.22 eV.", "substrate": {"about": "Its own lines are of a hole on one atom near the clean slab's middle, which is only 6 Å under its outermost atoms, moved by their initial-state shifts to the mean of that element's atoms there.", "binding_energy_eV": {"Ti 2p3/2": {"r²SCAN": 463.4, "HSE06": 463.7, "PBEsol": 462.98}, "O 1s": {"r²SCAN": 535.58, "HSE06": 535.64, "PBEsol": 535.67}}, "electronic_permittivity_in_the_slab's_middle_in_r²SCAN": 5.4, "change_of_the_vacuum_level_from_the_clean_face's_in_r²SCAN_eV": -0.35}, "lines": [{"line": "Al 2p3/2", "atom": "Al1", "which_is": "Al in AlMe2(OiPr), bonded to O and 2 C, and to O of the surface", "atoms_like_it_with_itself": 1, "bond_lengths_ang": {"O": [1.88], "C": [1.96, 1.98], "surface O": [1.86]}, "height_over_the_clean_face's_outermost_heavy_atom_ang": 1.5, "binding_energy_eV": {"r²SCAN": 78.42, "HSE06": 78.39, "PBEsol": 78.3}, "shifts": [{"from": "free AlMe2(OiPr)'s Al bonded to O and 2 C", "eV": {"r²SCAN": -1.02, "HSE06": -1.04, "PBEsol": -1.08}, "initial-state_part_in_r²SCAN_eV": 0.41, "final-state_part_in_r²SCAN_eV": -1.43}], "in_r²SCAN": {"bader_charge_without_and_with_the_hole_e": [2.37, 2.57], "species'_gain_of_bader_electrons_with_the_hole": 0.23, "correction_for_the_hole's_images_already_included_eV": 3.54}}, {"line": "O 1s", "atom": "O2", "which_is": "O in AlMe2(OiPr), bonded to C and Al, and to Ti of the surface", "atoms_like_it_with_itself": 1, "bond_lengths_ang": {"C": [1.47], "Al": [1.88], "surface Ti": [2.03]}, "height_over_the_clean_face's_outermost_heavy_atom_ang": 1.2, "binding_energy_eV": {"r²SCAN": 536.79, "HSE06": 536.8, "PBEsol": 536.86}, "shifts": [{"from": "the substrate's own line", "eV": {"r²SCAN": 1.2, "HSE06": 1.16, "PBEsol": 1.19}, "initial-state_part_in_r²SCAN_eV": 0.14, "final-state_part_in_r²SCAN_eV": 1.06}, {"from": "free AlMe2(OiPr)'s O bonded to C and Al", "eV": {"r²SCAN": -0.01, "HSE06": 0.06, "PBEsol": -0.06}, "initial-state_part_in_r²SCAN_eV": 1.75, "final-state_part_in_r²SCAN_eV": -1.76}], "in_r²SCAN": {"bader_charge_without_and_with_the_hole_e": [-1.3, -0.78], "species'_gain_of_bader_electrons_with_the_hole": 0.23, "correction_for_the_hole's_images_already_included_eV": 3.5}}, {"line": "C 1s", "atom": "C3", "which_is": "C in AlMe2(OiPr), bonded to 3 H and Al", "atoms_like_it_with_itself": 2, "bond_lengths_ang": {"H": [1.09, 1.09, 1.1], "Al": [1.96]}, "height_over_the_clean_face's_outermost_heavy_atom_ang": 2.8, "binding_energy_eV": {"r²SCAN": 288.43, "HSE06": 288.49, "PBEsol": 288.52}, "shifts": [{"from": "free AlMe2(OiPr)'s C bonded to 3 H and Al", "eV": {"r²SCAN": -1.14, "HSE06": -1.13, "PBEsol": -1.15}, "initial-state_part_in_r²SCAN_eV": 0.01, "final-state_part_in_r²SCAN_eV": -1.15}], "in_r²SCAN": {"bader_charge_without_and_with_the_hole_e": [-0.6, -1.36], "species'_gain_of_bader_electrons_with_the_hole": 0.12, "range_of_the_like_atoms'_initial-state_shifts_from_this_one_eV": [0.0, 0.21], "correction_for_the_hole's_images_already_included_eV": 3.74}}, {"line": "C 1s", "atom": "C4", "which_is": "C in AlMe2(OiPr), bonded to H, O and 2 C", "atoms_like_it_with_itself": 1, "bond_lengths_ang": {"H": [1.09], "O": [1.47], "C": [1.51, 1.52]}, "height_over_the_clean_face's_outermost_heavy_atom_ang": 2.2, "binding_energy_eV": {"r²SCAN": 291.55, "HSE06": 291.63, "PBEsol": 291.55}, "shifts": [{"from": "free AlMe2(OiPr)'s C bonded to H, O and 2 C", "eV": {"r²SCAN": -0.35, "HSE06": -0.31, "PBEsol": -0.39}, "initial-state_part_in_r²SCAN_eV": 0.93, "final-state_part_in_r²SCAN_eV": -1.28}], "in_r²SCAN": {"bader_charge_without_and_with_the_hole_e": [0.51, -0.61], "species'_gain_of_bader_electrons_with_the_hole": 0.16, "correction_for_the_hole's_images_already_included_eV": 3.65}}, {"line": "C 1s", "atom": "C5", "which_is": "C in AlMe2(OiPr), bonded to 3 H and C", "atoms_like_it_with_itself": 2, "bond_lengths_ang": {"H": [1.09, 1.09, 1.09], "C": [1.51]}, "height_over_the_clean_face's_outermost_heavy_atom_ang": 2.7, "binding_energy_eV": {"r²SCAN": 289.74, "HSE06": 289.77, "PBEsol": 289.73}, "shifts": [{"from": "free AlMe2(OiPr)'s C bonded to 3 H and C", "eV": {"r²SCAN": -0.55, "HSE06": -0.53, "PBEsol": -0.59}, "initial-state_part_in_r²SCAN_eV": 0.6, "final-state_part_in_r²SCAN_eV": -1.15}], "in_r²SCAN": {"bader_charge_without_and_with_the_hole_e": [-0.01, -1.11], "species'_gain_of_bader_electrons_with_the_hole": 0.13, "range_of_the_like_atoms'_initial-state_shifts_from_this_one_eV": [0.0, 0.2], "correction_for_the_hole's_images_already_included_eV": 3.73}}, {"line": "Ti 2p3/2", "atom": "Ti6", "which_is": "surface Ti bonded to 5 O, and to O of the species", "atoms_like_it_with_itself": 1, "bond_lengths_ang": {"O": [1.83, 1.96, 1.97, 1.97, 2.07], "species O": [2.03]}, "height_over_the_clean_face's_outermost_heavy_atom_ang": -0.6, "doubt": "Its energy was slow to settle, probably as electrons drifted into a level that the hole pulls down. So every functional's value may include some or all of that transfer, and a measured line may be split, or lie higher. ", "binding_energy_eV": {"r²SCAN": 463.35, "HSE06": 463.69, "PBEsol": 462.96}, "shifts": [{"from": "the substrate's own line", "eV": {"r²SCAN": -0.05, "HSE06": -0.01, "PBEsol": -0.02}, "initial-state_part_in_r²SCAN_eV": -0.06, "final-state_part_in_r²SCAN_eV": 0.01}], "in_r²SCAN": {"bader_charge_without_and_with_the_hole_e": [2.32, 2.09], "correction_for_the_hole's_images_already_included_eV": 3.31}}, {"line": "O 1s", "atom": "O7", "which_is": "surface O bonded to 2 Ti, and to Al of the species", "atoms_like_it_with_itself": 1, "bond_lengths_ang": {"Ti": [1.92, 1.97], "species Al": [1.86]}, "height_over_the_clean_face's_outermost_heavy_atom_ang": 0.0, "binding_energy_eV": {"r²SCAN": 536.04, "HSE06": 536.09, "PBEsol": 536.09}, "shifts": [{"from": "the substrate's own line", "eV": {"r²SCAN": 0.46, "HSE06": 0.44, "PBEsol": 0.42}, "initial-state_part_in_r²SCAN_eV": 0.03, "final-state_part_in_r²SCAN_eV": 0.43}], "in_r²SCAN": {"bader_charge_without_and_with_the_hole_e": [-1.31, -0.82], "correction_for_the_hole's_images_already_included_eV": 3.26}}], "agreement_of_the_functionals": {"shifts_whose_sign_they_agree_on": 6, "shifts_whose_sign_they_disagree_on": 0, "other_shifts_within_0.1_eV_of_zero_in_one_or_more": 2, "their_mean_span": "0.06 eV, or 10% of the shifts' mean size"}, "clean_face's_top_atoms'_binding_energies_in_r²SCAN_eV": ["O bonded to 2 Ti, 0.0 Å deep: 535.58", "Ti bonded to 5 O, 0.9 Å deep: 463.26", "O bonded to 3 Ti, 0.6 Å deep: 535.92", "Ti bonded to 6 O, 1.4 Å deep: 463.46", "O bonded to 3 Ti, 1.4 Å deep: 535.66", "O bonded to 3 Ti, 2.4 Å deep: 536.18"], "structure": {"about": "In Å, with z along the outward normal. The atoms with lines are numbered, and the rest of the species and the slab's nearest atoms follow.", "cell_ang": [[11.325, 0.0, 0.0], [0.0, 10.247, 0.0], [0.0, 0.0, 27.0]], "atoms": ["Al1 0.00 0.00 0.00", "O2 1.32 1.29 -0.38", "C3 0.57 -1.36 1.29", "C4 2.16 1.86 0.68", "C5 3.20 0.86 1.14", "Ti6 1.52 2.31 -2.12", "O7 -0.26 -0.99 -1.55", "C -1.68 1.01 0.29", "H -2.50 0.61 -0.33", "H -1.56 2.08 0.11", "H -2.06 0.94 1.31", "H 0.73 -1.01 2.31", "H 1.48 -1.88 0.97", "H -0.22 -2.13 1.35", "C 1.28 2.37 1.79", "H 3.90 1.36 1.81", "H 3.76 0.46 0.29", "H 2.75 0.02 1.67", "H 2.67 2.71 0.22", "H 0.55 3.10 1.41", "H 0.74 1.56 2.28", "H 1.89 2.87 2.55", "O 1.49 4.01 -1.44", "Ti -0.34 -2.71 -2.42", "O 3.43 1.87 -2.18", "O 1.53 3.34 -3.80", "Ti -0.36 0.14 -3.16", "O -0.39 1.89 -2.32", "O 1.53 0.48 -3.09", "O 3.38 -1.11 -1.58", "O -0.38 -1.80 -3.92", "Ti -2.29 2.38 -2.34", "O -2.23 4.01 -1.50", "O -4.15 -1.12 -1.55", "O -2.27 0.43 -3.01", "O -4.16 1.86 -2.16", "Ti 1.52 5.11 -2.91", "O 1.52 -3.21 -2.17", "O -2.24 -3.20 -2.17", "Ti 3.40 0.05 -3.01", "Ti -4.15 0.04 -2.98", "O 5.29 3.98 -1.52"]}, "run_times": ["the ground state of a slab in VASP, in PBEsol and then r²SCAN and then HSE06, with its answer to a field (164 atoms): 3,780 s on 16 vCPUs (AMD EPYC).", "a core hole of a slab in VASP, in PBEsol and then r²SCAN and then HSE06, 7 runs (164 atoms): 2,666 to 4,797 s each on 16 vCPUs (AMD EPYC, Intel Xeon)."]}